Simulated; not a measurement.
{"formula": "CsLa2CuSe3S", "space_group": "Cmcm", "property": "band gap", "method": {"name": "HSE06, without phonons or spin–orbit coupling, but for the values that name the coupling", "program": "dft", "known_error": "In our tests on 80 compounds of Cu or Ag, HSE06 missed the measured gap by 0.35 eV on average, and was usually too narrow."}, "notes": ["Coordinates of k are in the reciprocal axes of the conventional cell."], "structure": {"cell": {"a": 4.263, "b": 14.957, "c": 14.619}, "sites": [["Cs", "4c", 0, 0.0956, 0.25], ["La", "8f", 0, 0.3647, 0.064], ["Cu", "4c", 0, 0.8346, 0.25], ["Se", "4a", 0, 0, 0], ["Se", "8f", 0, 0.2631, 0.6143], ["S", "4c", 0, 0.4121, 0.25]], "relaxed_in": "r²SCAN+rVV10", "starting_structure": "a calculated one from the Open Quantum Materials Database"}, "values": {"band_gap_eV": 1.86, "gap_type": "direct", "valence_top_at": "zone-boundary point k = (0, 1, 0)", "conduction_bottom_at": "zone-boundary point k = (0, 1, 0)", "least_direct_gap_eV": 1.86, "band_gap_with_spin_orbit_eV": 1.86}, "ground_state": {"method": "r²SCAN+rVV10", "program": "dft", "energy_above_hull_meV_per_atom": 11, "band_gap_eV": 1.22, "magnetic_order": "none"}, "notes_on_the_results": {"notes": ["Spin–orbit coupling doesn't change the gap in r²SCAN on this structure, and so is taken not to change HSE06's."]}, "run_times": {"this_property": ["HSE06 single point with band energies (16 atoms, 40 k-points, bands at 2 k-points): 30 s on 32 vCPUs (Intel Xeon).", "r²SCAN single point, 2 runs (16 atoms): 12 s (24 k-points) and 34 s (80 k-points) on 4 vCPUs (Intel Xeon).", "r²SCAN single point with band energies (16 atoms, 24 k-points, bands at 60 k-points): 17 s on 16 vCPUs (Intel Xeon).", "r²SCAN single point with band energies, 2 runs (16 atoms, 24 k-points): 27 s (bands at 19 k-points) and 31 s (bands at 9 k-points) on 4 vCPUs (Intel Xeon).", "r²SCAN+SOC single point with band energies (16 atoms, 24 k-points, with a search for the band edges over many further k-points): 20 s on 16 vCPUs (AMD EPYC).", "Together these used 33 vCPU-minutes.", "Of these, the runs added for a study of the band edges with spin–orbit coupling (methods run: r²SCAN, r²SCAN+SOC) used 17 vCPU-minutes.", "A calculation may also rest on runs that weren't added for it."]}}